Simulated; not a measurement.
{"formula": "CrMn2AsN", "space_group": "I-42m", "property": "electric field gradients and quadrupole couplings", "method": {"name": "r²SCAN", "program": "dft", "known_error": "In our tests on 74 crystals, none a known magnet or with a U, 83 quadrupole couplings lay typically 10% from the measured ones, but small ones can be far off, and in four salts with nearly degenerate d orbitals Fe's Mössbauer splittings were mostly 1.6 to 3 times too large."}, "notes": ["The gradients are for atoms at rest. Vzz is the tensor's principal value of largest size. A coupling is the size of eQVzz/h, for the isotope's tabulated quadrupole moment Q (Stone, IAEA, INDC(NDS)-0833, 2021). A site's number counts its element's sites in the structure's order.", "The gradients are those of the magnetic state, whose order, uneven filling of the orbitals or slight distortion can give a site a gradient or an asymmetry that the structure's symmetry forbids. Where it makes a site's atoms differ, the largest is given. An NQR line leaves out the hyperfine field of that order, which would split it.", "The remaining notes are on the crystal's structure and ground state.", "A non-collinear magnetic order, of which none was calculated, may be lower.", "r²SCAN can give a metal moments that are too large, or that the real one lacks, and can choose the wrong order.", "r²SCAN's large moments on Mn made several metals' volumes over 5% too large in our tests."], "caution": "Some of these results are doubtful; see the notes after them.", "structure": {"cell": {"a": 5.633, "c": 8.401}, "sites": [["Cr", "4c", 0, 0.5, 0], ["Mn", "8i", 0.2029, 0.2029, 0.2376], ["As", "2a", 0, 0, 0], ["As", "2b", 0, 0, 0.5], ["N", "4d", 0, 0.5, 0.25]], "relaxed_in": "r²SCAN", "starting_structure": "a calculated one, made by putting other elements into a structure from the Materials Project or the Crystallography Open Database and relaxing it with the learned potential PET-OMat"}, "values": {"sites": {"Cr": {"Vzz_1e21_V_per_m2": -3.1, "asymmetry": 0.25, "isotope": "53Cr", "quadrupole_coupling_size_MHz": 11.3, "highest_NQR_line_MHz": 5.69}, "Mn": {"Vzz_1e21_V_per_m2": -8.28, "asymmetry": 0.25, "isotope": "55Mn", "quadrupole_coupling_size_MHz": 66.1, "highest_NQR_line_MHz": 19.6}, "As1": {"Vzz_1e21_V_per_m2": -0.12, "asymmetry": 0.0, "Vzz_axis": "along c", "isotope": "75As", "quadrupole_coupling_size_MHz": 0.916, "highest_NQR_line_MHz": 0.458}, "As2": {"Vzz_1e21_V_per_m2": -0.68, "asymmetry": 0.0, "Vzz_axis": "along c", "isotope": "75As", "quadrupole_coupling_size_MHz": 5.11, "highest_NQR_line_MHz": 2.56}, "N": {"Vzz_1e21_V_per_m2": 0.0}}}, "ground_state": {"method": "r²SCAN", "program": "dft", "energy_above_hull_meV_per_atom": 105, "magnetic_order": "antiferromagnetic"}, "notes_on_the_results": {"notes": ["At As1, a coarser mesh of k-points changes the gradient by 17%.", "At As2, a coarser mesh of k-points changes the gradient by 9%.", "By Löwdin's projections, As1's p orbital along the axis of Vzz holds 1.42 electrons, and the two across it 1.40 each on average; As2's p orbital along the axis of Vzz holds 1.43 electrons, and the two across it 1.38 each on average. These counts move charge from anions to cations, so they compare only between sites with like neighbours, and to about 0.03 electron. In our tests an imbalance of under 0.2 electron followed the gradient poorly.", "At N, Vzz is under 0.005 in size, and is counted as zero.", "At Cr and Mn, a coarser mesh of k-points may change the gradient by up to a quarter, or by 0.04 × 10²¹ V/m² where it is small.", "The remaining notes are on the crystal's structure and ground state.", "The crystal's relaxation began in space group I4/mcm with 10 atoms in the primitive cell, and didn't keep that symmetry.", "Against the structure on which the magnetic orders were first compared, the lowest one's relaxation strains the crystal by up to 2.7% and shifts atoms by up to 0.15 Å."]}, "run_times": {"this_property": ["r²SCAN single point with electric field gradients, 2 runs (20 atoms, spin-polarised): 94 s (384 k-points) and 2.2 min (720 k-points) on 16 vCPUs (AMD EPYC).", "r²SCAN single point (20 atoms, 392 k-points, spin-polarised): 2.1 min on 16 vCPUs (AMD EPYC).", "Together these used 94 vCPU-minutes."]}}